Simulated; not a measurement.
{"conductor": "Al3Hf (D022)", "space_group": "I4/mmm (139)", "shape": "a free-standing (101) film with both faces ending in Al that, as cut, lies 0.90 Å above the next layer, of Al", "atoms_in_the_bare_cut's_repeat": "Al25Hf8", "nominal_thickness_nm_at_r²SCAN's_lattice": 2.96, "series": ["The (101) films of Al3Hf (D022) with both faces ending in Al that, as cut, lies 0.90 Å above the next layer, of Al", "Conductors' bare films of about 3 nm in thickness"], "about": "The ballistic conductance counts the channels that are open along the current, with the atoms at rest. It's the most that this perfect periodic structure could pass, with ideal contacts, and isn't a resistivity: a real line conducts far less once it's longer than a mean free path, and roughness can scatter its surface's states most.", "method": "Plane-wave PAW DFT in VASP, in r²SCAN, PBEsol, RPBE and PBEsol+SOC, at 450 eV, with the datasets Al and Hf_pv, about 15 Å of vacuum and no dipole correction. The structure is r²SCAN's, and in PBEsol and RPBE it's scaled evenly to that method's own bulk volume, without being relaxed again. PBEsol+SOC adds spin–orbit coupling to PBEsol's converged potential, without further self-consistency. The self-consistent run, which gives the work function, has a Gaussian smearing of 0.06 eV, and k-points that span 60 Å or more. In its fixed potential we took the bands and their slopes at 120 k-points in r²SCAN. Our own script then continued each level linearly across its cell of that mesh, found the chemical potential at 300 K, and averaged the number of open channels over the electrons' energies. The bulk's values are calculated likewise, along the same direction. The nominal thickness is that of a layer that holds the conductor's atoms at the bulk's mean volume for an atom. The excess energy is at 0 K, over as much of the bulk crystal as its atoms make, with the rest as Al metal. That is a lower bound, as the conductor may form a richer compound before it can stand beside that element. 1 fΩ m² is 10⁻¹⁵ Ω m², and one quantum is 77.5 µS.", "structure_found_by": "It's a flat cut through the crystal. It keeps r²SCAN's bulk lattice along its plane, in the shortest repeat. PBEsol relaxed all its atoms, both as cut and from a shaken start with no symmetry. The shaken one ended no lower, to within 10 meV, so r²SCAN then relaxed the other. Longer repeats and other packings weren't searched, so it needn't be the lowest form, and a real film might reconstruct or break up. r²SCAN's relaxation has 0.1 eV of smearing, and k-points that span 40 Å or more. With those it also tried a start with parallel moments and one with mixed signs. No moment of 0.1 μB stayed that lowers the cell by 3 meV, so the final runs start with no spin.", "tests": "Our sums gave free electrons' exact conductance within 1% in one, two and three dimensions, but they can miscount at a node or a small gap, usually upwards, unless the mesh there is very fine. Several metals' bulk conductances are within about 1% of those that a second code, our DFT code, gave by another method, and CoSi's and CuAl2's within 3%. A finer mesh moved most tested bulks' by at most about 1%. In seven films, of Cu, Ru, Mo, NiAl, MoP, CoSi and NbAs, a cutoff of 600 eV, 5 Å more vacuum, denser k-points or a finer mesh for the bands moved r²SCAN's conductance by at most 1.1%, its excess energy by 0.4% and its work function by 0.03 eV (0.7%). ", "lab_check": "The conductance hasn't been checked against measurements. The work functions missed our check, on 24 clean faces of ten elements, in films of 1.5 nm or more, against Derry, Kern and Worth's recommended values (as arXiv:1902.07811 quotes them). On average r²SCAN's were 0.28 eV (5.9%) off, PBEsol's 0.20 eV (4.2%) and RPBE's 0.41 eV (8.7%), mostly too low, where our mark was 5%. Their changes between faces were 38 to 43% off, against a mark of 35%, though about 89% had the right sign.", "doubts": ["Some of these results are doubtful; see the notes after them."], "results": {"r²SCAN": {"ballistic_conductance_along": {"[010]": {"in_quanta_of_2e2_over_h_per_nm_of_width": 15.9, "per_area_of_the_cross_section_per_fOhm_m2": 0.418, "the_bulk's_per_fOhm_m2": 0.521, "over_the_bulk's": 0.802, "quanta_with_the_chemical_potential_shifted_by_eV": {"-0.2": 18.5, "-0.1": 17.4, "+0.1": 14.9, "+0.2": 14.1}, "conductivity_over_the_bulk's_if_all_states_had_one_lifetime": 0.68}, "[1-1-1]": {"in_quanta_of_2e2_over_h_per_nm_of_width": 14.9, "per_area_of_the_cross_section_per_fOhm_m2": 0.392, "the_bulk's_per_fOhm_m2": 0.485, "over_the_bulk's": 0.808, "quanta_with_the_chemical_potential_shifted_by_eV": {"-0.2": 17.5, "-0.1": 16.2, "+0.1": 13.7, "+0.2": 12.4}, "conductivity_over_the_bulk's_if_all_states_had_one_lifetime": 0.669}}, "density_of_states_at_the_chemical_potential_per_eV_and_atom_of_the_conductor": 0.275, "the_bulk's_density_of_states": 0.289, "work_function_eV": 4.17, "excess_energy_eV_per_atom": 0.109, "excess_energy_per_nominal_surface_J_m2": 1.51}, "PBEsol": {"lengths_scaled_by": 0.999, "ballistic_conductance_along": {"[010]": {"in_quanta_of_2e2_over_h_per_nm_of_width": 15.9, "per_area_of_the_cross_section_per_fOhm_m2": 0.417, "the_bulk's_per_fOhm_m2": 0.521, "over_the_bulk's": 0.8, "quanta_with_the_chemical_potential_shifted_by_eV": {"-0.2": 18.4, "-0.1": 17.2, "+0.1": 14.9, "+0.2": 13.9}, "conductivity_over_the_bulk's_if_all_states_had_one_lifetime": 0.676}, "[1-1-1]": {"in_quanta_of_2e2_over_h_per_nm_of_width": 15.0, "per_area_of_the_cross_section_per_fOhm_m2": 0.394, "the_bulk's_per_fOhm_m2": 0.485, "over_the_bulk's": 0.813, "quanta_with_the_chemical_potential_shifted_by_eV": {"-0.2": 17.5, "-0.1": 16.4, "+0.1": 13.6, "+0.2": 12.1}, "conductivity_over_the_bulk's_if_all_states_had_one_lifetime": 0.671}}, "density_of_states_at_the_chemical_potential_per_eV_and_atom_of_the_conductor": 0.298, "the_bulk's_density_of_states": 0.31, "work_function_eV": 4.16, "excess_energy_eV_per_atom": 0.114, "excess_energy_per_nominal_surface_J_m2": 1.59}, "RPBE": {"lengths_scaled_by": 1.0134, "ballistic_conductance_along": {"[010]": {"in_quanta_of_2e2_over_h_per_nm_of_width": 15.9, "per_area_of_the_cross_section_per_fOhm_m2": 0.41, "the_bulk's_per_fOhm_m2": 0.51, "over_the_bulk's": 0.804, "quanta_with_the_chemical_potential_shifted_by_eV": {"-0.2": 18.5, "-0.1": 17.3, "+0.1": 14.7, "+0.2": 13.8}, "conductivity_over_the_bulk's_if_all_states_had_one_lifetime": 0.678}, "[1-1-1]": {"in_quanta_of_2e2_over_h_per_nm_of_width": 14.9, "per_area_of_the_cross_section_per_fOhm_m2": 0.385, "the_bulk's_per_fOhm_m2": 0.474, "over_the_bulk's": 0.812, "quanta_with_the_chemical_potential_shifted_by_eV": {"-0.2": 17.5, "-0.1": 16.2, "+0.1": 13.4, "+0.2": 11.9}, "conductivity_over_the_bulk's_if_all_states_had_one_lifetime": 0.669}}, "density_of_states_at_the_chemical_potential_per_eV_and_atom_of_the_conductor": 0.308, "the_bulk's_density_of_states": 0.316, "work_function_eV": 4.06, "excess_energy_eV_per_atom": 0.096, "excess_energy_per_nominal_surface_J_m2": 1.31}, "PBEsol+SOC": {"lengths_scaled_by": 0.999, "ballistic_conductance_along": {"[010]": {"in_quanta_of_2e2_over_h_per_nm_of_width": 15.7, "per_area_of_the_cross_section_per_fOhm_m2": 0.412, "the_bulk's_per_fOhm_m2": 0.514, "over_the_bulk's": 0.803, "quanta_with_the_chemical_potential_shifted_by_eV": {"-0.2": 18.2, "-0.1": 17.1, "+0.1": 14.7, "+0.2": 13.8}, "conductivity_over_the_bulk's_if_all_states_had_one_lifetime": 0.678}, "[1-1-1]": {"in_quanta_of_2e2_over_h_per_nm_of_width": 14.8, "per_area_of_the_cross_section_per_fOhm_m2": 0.389, "the_bulk's_per_fOhm_m2": 0.48, "over_the_bulk's": 0.811, "quanta_with_the_chemical_potential_shifted_by_eV": {"-0.2": 17.4, "-0.1": 16.1, "+0.1": 13.6, "+0.2": 12.0}, "conductivity_over_the_bulk's_if_all_states_had_one_lifetime": 0.671}}, "density_of_states_at_the_chemical_potential_per_eV_and_atom_of_the_conductor": 0.296, "the_bulk's_density_of_states": 0.309}}, "agreement_on_the_conductance_per_area": {"[010]": {"range_across_methods_as_percent_of_their_mean": 2, "it_is": "below the bulk's in every method"}, "[1-1-1]": {"range_across_methods_as_percent_of_their_mean": 2, "it_is": "below the bulk's in every method"}}, "inside_the_film": {"about": "In r²SCAN. The shares of the conductance along [010] weigh each state by its projections on the atoms' spheres, which favour d orbitals.", "layers": 33, "spacings_of_the_top_layers_in_the_bulk_and_here_A": [[0.896, 0.809], [0.896, 0.723], [0.896, 1.058]], "percent_of_the_conductance_by_layer_from_the_top": [["Al", 2.1], ["Al", 0.9], ["Hf", 9.1], ["Al", 1.0], ["Al", 1.1], ["Al", 0.7], ["Hf", 8.8], ["Al", 1.0], ["Al", 1.1], ["Al", 0.9], ["Hf", 9.5], ["Al", 1.0], ["Al", 1.1], ["Al", 1.0], ["Hf", 9.4], ["Al", 0.9], ["Al", 1.1], ["Al", 0.9], ["Hf", 9.4], ["Al", 1.0], ["Al", 1.1], ["Al", 1.0], ["Hf", 9.5], ["Al", 0.9], ["Al", 1.1], ["Al", 1.0], ["Hf", 8.8], ["Al", 0.7], ["Al", 1.1], ["Al", 1.0], ["Hf", 9.1], ["Al", 0.9], ["Al", 2.1]], "surface_states": {"about": "States with over three quarters of their weight within 5 Å of the outermost atoms. We haven't tested which of them are topological.", "percent_of_the_conductance": 1, "percent_of_the_atoms_that_lie_there": 36}}, "structure_in_r²SCAN": {"repeat_A": [[3.919, 0.0, 0.0], [1.9595, 4.839, 0.0]], "currents'_directions": {"[010]": [1.0, 0.0, 0.0], "[1-1-1]": [0.375, 0.927, 0.0]}, "atoms_A": [["Al", 3.919, 7.677, 7.696], ["Al", 3.919, 4.292, 8.505], ["Hf", 1.959, 6.236, 9.228], ["Al", 3.919, 8.248, 10.286], ["Al", 3.919, 5.492, 11.103], ["Al", 1.959, 7.445, 12.006], ["Hf", 1.959, 4.642, 12.893], ["Al", 3.919, 6.661, 13.802], ["Al", 1.959, 8.705, 14.691], ["Al", 1.959, 5.874, 15.585], ["Hf", 3.919, 7.9, 16.475], ["Al", 3.919, 5.088, 17.376], ["Al", 1.959, 7.115, 18.266], ["Al", 1.959, 4.306, 19.165], ["Hf", 3.919, 6.335, 20.058], ["Al", 1.959, 8.364, 20.954], ["Al", 1.959, 5.554, 21.85], ["Al", 3.919, 7.583, 22.746], ["Hf", 3.919, 4.773, 23.642], ["Al", 1.959, 6.802, 24.535], ["Al", 3.919, 8.832, 25.434], ["Al", 3.919, 6.02, 26.324], ["Hf", 1.959, 8.048, 27.225], ["Al", 1.959, 5.234, 28.115], ["Al", 3.919, 7.243, 29.009], ["Al", 3.919, 4.447, 29.898], ["Hf", 1.959, 6.466, 30.807], ["Al", 3.919, 8.502, 31.694], ["Al", 3.919, 5.616, 32.597], ["Al", 1.959, 7.7, 33.414], ["Hf", 1.959, 4.873, 34.472], ["Al", 3.919, 6.816, 35.195], ["Al", 0.0, 3.432, 36.004]]}, "notes_on_the_results": {"doubts": ["An atom moved by 0.6 Å from the ideal cut, so this has partly rebuilt itself, and may no longer have the named faces or the crystal's packing."]}, "run_times": ["r²SCAN relaxation of a bulk crystal, in VASP, 4 runs (1 to 4 atoms): 12 to 136 s each on 16 vCPUs (AMD EPYC).", "r²SCAN bands of a bulk crystal, in VASP (4 atoms): 878 s on 32 vCPUs (AMD EPYC).", "PBEsol relaxation of a bulk crystal, in VASP, 4 runs (1 to 4 atoms): 6 to 42 s each on 16 vCPUs (AMD EPYC, Intel Xeon).", "PBEsol bands of a bulk crystal, in VASP (4 atoms): 510 s on 32 vCPUs (AMD EPYC).", "RPBE relaxation of a bulk crystal, in VASP, 4 runs (1 to 4 atoms): 6 to 39 s each on 16 vCPUs (AMD EPYC, Intel Xeon).", "RPBE bands of a bulk crystal, in VASP (4 atoms): 536 s on 32 vCPUs (AMD EPYC).", "PBEsol bands with spin–orbit coupling of a bulk crystal, in VASP (4 atoms): 1,892 s on 32 vCPUs (AMD EPYC).", "PBEsol relaxation of a film, in VASP, 2 runs (33 atoms): 1,268 to 1,668 s each on 32 vCPUs (AMD EPYC, Intel Xeon).", "r²SCAN relaxation of a film, in VASP (33 atoms): 2,640 s on 32 vCPUs (AMD EPYC).", "r²SCAN single point of a film, in VASP, 2 runs (33 atoms): 3,875 to 5,794 s each on 32 vCPUs (AMD EPYC).", "r²SCAN bands of a film, in VASP (33 atoms): 4,100 s on 32 vCPUs (AMD EPYC).", "r²SCAN single point of a bulk crystal, in VASP, 2 runs (1 to 4 atoms): 20 to 934 s each on 16 vCPUs (AMD EPYC).", "PBEsol bands of a film, in VASP (33 atoms): 2,017 s on 32 vCPUs (AMD EPYC).", "PBEsol single point of a bulk crystal, in VASP, 2 runs (1 to 4 atoms): 5 to 269 s each on 16 vCPUs (AMD EPYC).", "RPBE bands of a film, in VASP (33 atoms): 2,285 s on 32 vCPUs (AMD EPYC).", "RPBE single point of a bulk crystal, in VASP, 2 runs (1 to 4 atoms): 37 to 318 s each on 16 vCPUs (AMD EPYC).", "PBEsol bands with spin–orbit coupling of a film, in VASP (33 atoms): 5,031 s on 32 vCPUs (AMD EPYC)."]}